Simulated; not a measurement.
{"formula": "LiZn4As3", "space_group": "R-3m", "property": "electric field gradients and quadrupole couplings", "method": {"name": "r²SCAN", "program": "dft", "known_error": "In our tests on 74 crystals, 83 quadrupole couplings of various elements lay typically 10% from the measured ones, and within 25% four times in five, though small ones can be far off."}, "notes": ["The gradients are for atoms at rest. Vzz is the tensor's principal value of largest size. A coupling is the size of eQVzz/h, for the isotope's tabulated quadrupole moment Q (Stone, IAEA, INDC(NDS)-0833, 2021). A site's number counts its element's sites in the structure's order."], "caution": "The crystal's structure or ground state is in some doubt; see the notes after the results.", "structure": {"cell": {"a": 4.112, "c": 31.199}, "sites": [["Li", "3a", 0, 0, 0], ["Zn", "6c", 0, 0, 0.2012], ["Zn", "6c", 0, 0, 0.4036], ["As", "3b", 0, 0, 0.5], ["As", "6c", 0, 0, 0.2797]], "relaxed_in": "r²SCAN", "starting_structure": "a calculated one, made by putting other elements into a structure from the Materials Project or the Crystallography Open Database and relaxing it with the learned potential PET-OMat"}, "values": {"sites": {"Li": {"Vzz_1e21_V_per_m2": 0.008, "asymmetry": 0.0, "isotope": "7Li", "quadrupole_coupling_size_MHz": 0.0075, "highest_NQR_line_MHz": 0.0037}, "Zn1": {"Vzz_1e21_V_per_m2": -4.09, "asymmetry": 0.0, "isotope": "67Zn", "quadrupole_coupling_size_MHz": 12.1, "highest_NQR_line_MHz": 3.62}, "Zn2": {"Vzz_1e21_V_per_m2": 9.22, "asymmetry": 0.0, "isotope": "67Zn", "quadrupole_coupling_size_MHz": 27.2, "highest_NQR_line_MHz": 8.16}, "As1": {"Vzz_1e21_V_per_m2": -4.0, "asymmetry": 0.0, "Vzz_axis": "along c", "isotope": "75As", "quadrupole_coupling_size_MHz": 30.1, "highest_NQR_line_MHz": 15.1}, "As2": {"Vzz_1e21_V_per_m2": 3.15, "asymmetry": 0.0, "Vzz_axis": "along c (towards a neighbouring Zn)", "isotope": "75As", "quadrupole_coupling_size_MHz": 23.7, "highest_NQR_line_MHz": 11.8}}}, "ground_state": {"method": "r²SCAN", "program": "dft", "energy_above_hull_meV_per_atom": 29, "magnetic_order": "none"}, "notes_on_the_results": {"notes": ["By Löwdin's projections, As1's p orbital along the axis of Vzz holds 1.64 electrons, and the two across it 1.57 each on average; As2's p orbital along the axis of Vzz holds 1.53 electrons, and the two across it 1.57 each on average. These counts move charge from anions to cations, so they compare only between sites with like neighbours, and to about 0.03 electron. In our tests an imbalance of under 0.2 electron followed the gradient poorly.", "The remaining notes are on the crystal's structure and ground state.", "In r²SCAN, a gap as narrow as this crystal's is often half the real one, or less."]}, "run_times": {"this_property": ["r²SCAN single point with electric field gradients (8 atoms, 338 k-points): 23 s on 4 vCPUs (Intel Xeon).", "r²SCAN single point (8 atoms, 338 k-points): 25 s on 4 vCPUs (Intel Xeon).", "Together these used 3.2 vCPU-minutes."]}}